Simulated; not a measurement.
{"formula": "Mg2Ti2Ir3", "space_group": "R-3m", "property": "plasma frequency and Fermi velocity", "method": {"name": "r²SCAN", "program": "The DFT code and BoltzTraP2 26.3.1", "known_error": "In our tests on 28 metals, its plasma frequencies missed the measured ones by 13% in the median and were mostly too high, most of all in the magnets Fe and FeSn, at 1.7 and 2.6 times the measured."}, "notes": ["BoltzTraP2 interpolated the bands from 512 irreducible k-points. The sums over the Fermi surface are at 300 K, without spin–orbit coupling. The plasma frequency is Drude's, unscreened. All electrons are taken to have one mean free path λ, which isn't calculated. Correlations that make electrons heavier are left out."], "structure": {"cell": {"a": 4.37, "c": 21.213}, "sites": [["Mg", "6c", 0, 0, 0.1308], ["Ti", "6c", 0, 0, 0.3811], ["Ir", "3a", 0, 0, 0], ["Ir", "6c", 0, 0, 0.2608]], "relaxed_in": "r²SCAN", "starting_structure": "a calculated one from the Alexandria database"}, "values": {"plasma_frequency_eV": 3.72, "rms_fermi_velocity_1e5_m_per_s": 3.91, "resistivity_times_mean_free_path_1e-16_ohm_m2": 15.3, "lowest_plasma_frequency_eV": 2.82, "highest_plasma_frequency_eV": 4.1, "resistivity_times_mean_free_path_along_best_axis_1e-16_ohm_m2": 12.9, "resistivity_times_mean_free_path_along_worst_axis_1e-16_ohm_m2": 24.4}, "ground_state": {"method": "r²SCAN", "program": "dft", "energy_above_hull_meV_per_atom": 78, "magnetic_order": "none"}, "notes_on_the_results": {"notes": ["The plasma frequency is 4.10 eV in the ab plane and 2.82 along c, with a root mean square of 3.72. On their own k-mesh, these sums have 0.58 states per eV and atom at the Fermi level.", "The resistivity times λ is 12.9 × 10⁻¹⁶ Ω m² in the ab plane and 24.4 along c, with a harmonic mean of 15.3."]}, "run_times": {"this_property": ["r²SCAN single point with band energies, 2 runs (7 atoms, 392 k-points): 13 s (bands at 88 k-points) and 20 s (bands at 213 k-points) on 4 vCPUs (Intel Xeon).", "r²SCAN single point with band energies, 3 runs (7 atoms, 392 k-points): from 12 s (bands at 512 k-points) to 21 s (bands at 320 k-points) on 16 vCPUs (Intel Xeon), summing to 49 s.", "BoltzTraP2, band interpolation and Boltzmann transport, 3 runs (7 atoms, 3 bands): from 3 s (88 irreducible k-points) to 4 s (512 irreducible k-points) on 4 vCPUs (AMD EPYC), summing to 11 s.", "Together these used 16 vCPU-minutes."]}}